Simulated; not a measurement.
{"material": "ZrO2 with Ba on 6.25% of the cation sites and Ta on 12.5% of the cation sites, stress-free", "series": ["Fluorite oxides with 2 Ba on cation sites and 4 Ta on cation sites, in a cell of 32 formula units, stress-free: the host changes", "ZrO2 with 2 X on cation sites and 4 Ta on cation sites, in a cell of 32 formula units, stress-free: the element X changes", "ZrO2 with n Ba on cation sites and 2n Ta on cation sites, in a cell of 32 formula units, stress-free: the number n changes"], "method": "Plane-wave PAW DFT in our DFT code, with static nuclei, in a neutral periodic cell of 32 formula units, Zr26Ta4Ba2O64. Structures were searched with the learned potential PET-MAD, which also proposed the steps, and relaxed on r²SCAN+rVV10's forces at the k-point (¼, ¼, ¼). Values in r²SCAN, PBEsol and LDA are each relaxed again in that functional, on its own lattice, and HSE06's are single points on the r²SCAN+rVV10 structures. Energies, gaps and charges are taken on four k-points that include Γ, after a search for lower electronic states, which also tries spin in the main method, and in the others if the gap is narrow. A gap is between the last filled and the first empty level there, a defect's included. The smooth cutoff is centred at 570 eV, or 510 eV in HSE06. The cell's edges are free and its angles held. The polar phase's long axis is a, its polar and spacer layers alternate along b, and its polar axis is c. Space groups are those of the pure oxides. The starting state was tested for a plateau by relaxing its atoms further, towards 0.001 eV/Å, and then its cell if they moved, and any fall of over 0.5 meV per formula unit was kept. The reversed states and any minimum on a route weren't tested so. The cations are in one fixed quasi-random arrangement. Coordinations are Hoppe's effective ones, with their weighted bond lengths. The dopants' and vacancies' sites aren't searched again in the reversed state, so it can differ in energy. Uniform reversal is a climbing elastic band on which the rows of anions along c are held in step, as is the ions' net shift along a and b. The atoms are otherwise free. A barrier is its top over the starting state. That top wasn't tested for a second unstable direction, so a lower way may lie beside it. The polarisation is half the charge that a reversal moves along c, by Berry phases. Those phases, and the images' and the reversed state's energies, are at (¼, ¼, ¼). The steepest slope is the field along c at which the band's own path would run downhill throughout. Nothing is relaxed in a field, so it only estimates the intrinsic coercive field. Real films switch by nuclei and moving walls, at lower fields. The free path holds no atoms, and its barrier depends on the cell's size. It was searched with PET-MAD, on which its way between the saddles rests. The other methods have only the saddle that is highest in the main one.", "known_errors": ["The checks against measurements give mean differences, for r²SCAN+rVV10 unless another method is named. Our marks were set beforehand. A value's is in brackets, and changes between compositions or stresses have to be within 50% of their size, with 80% going the right way.", "The polarisation by the tetragonal route, against spontaneous ones inferred from Y-doped HfO2 films: 12% off on 3 values (mark 20%). This met our marks.", "That polarisation, against √3 times the remanent one of (111) HfO2 films with Ce, Y or Zr: 2.1 times as large on 5 values (mark 20%); the changes are 46% off; 2 of 2 go the right way. This missed our marks. A remanent value counts only the part of a film that is polar and switches.", "The steepest slope of a uniform reversal's energy against its polarisation, on the route where it's least, against the coercive fields along c of (111) HfO2 films with Ce, Y or Zr: 7.7 times as large on 5 values (mark 50%). This missed our marks. Films switch by nuclei and moving walls.", "Barriers have no measured values. Other dopants weren't checked, nor the effects of vacancies or strain.", "VASP's r²SCAN+rVV10 differs by 4% on 22 barriers (of 74 meV per formula unit on average).", "In undoped crystals, on 24 barriers (of 106 meV per formula unit on average), the differences from the RPA are 5% for r²SCAN+rVV10, 7% for r²SCAN, 5% for PBEsol, 9% for LDA and 12% for HSE06.", "The free path is searched twice, the second time harder, and the lower sound one is kept. ", "Our DFT code warns that the Berry phases' mesh is coarse, but 2×2×4 k-points changed 15 polarisations by 0.3% at most.", "Another quasi-random arrangement of the dopants changed 48 uniform barriers by 11% on average, and 37 meV per formula unit at most."], "starting_state": {"r²SCAN+rVV10": {"a_b_c_A": [5.304, 5.098, 5.102], "volume_per_cation_site_A3": 34.49, "by_element": {"Ta": {"coordination": 6.5, "bond_A": 2.042, "bader_charge_e": 3.03}, "Zr": {"coordination": 6.6, "bond_A": 2.146, "bader_charge_e": 2.68}, "Ba": {"coordination": 6.8, "bond_A": 2.515, "bader_charge_e": 1.53}, "O": {"coordination": 3.2, "bond_A": 2.13, "bader_charge_e": -1.33}}, "mean_anion_shifts_from_fluorite_A": {"tetragonal_along_a": 0.372, "polar_along_c": 0.299, "antipolar_along_c": 0.301}}, "gap_eV": {"r²SCAN+rVV10": 3.53, "HSE06": 4.6}}, "uniform_reversal": {"by the tetragonal structure": {"motion": "The threefold oxygens go back through their fluorite sites, and the same layers end polar.", "barrier_meV_per_formula_unit": {"r²SCAN+rVV10": 32.4, "r²SCAN": 27.1, "PBEsol": 29.0, "LDA": 31.0, "HSE06": 24.8}, "polarisation_uC_per_cm2": {"r²SCAN+rVV10": 53.1, "r²SCAN": 48.2, "PBEsol": 53.4, "LDA": 56.6}, "steepest_slope_as_a_field_there_and_back_MV_per_cm": {"r²SCAN+rVV10": [10.7, 10.7], "r²SCAN": [8.6, 10.7], "PBEsol": [9.5, 10.3], "LDA": [11.7, 11.5]}, "reversed_state's_energy_meV_per_formula_unit": {"r²SCAN+rVV10": -14.7, "r²SCAN": -17.1, "PBEsol": -13.5, "LDA": -12.2}, "r²SCAN+rVV10": {"band": "It began as a straight one by the undistorted tetragonal structure, since a band by way of the relaxed tetragonal minimum was higher.", "anions'_mean_travel_against_the_cations_A": 0.593, "effective_charge_of_an_anion_over_that_travel_e": -1.93, "images": {"charge_switched_uC_per_cm2": [0.0, 6.5, 12.7, 19.9, 27.8, 39.9, 54.0, 66.1, 75.9, 84.6, 92.2, 98.9, 106.2], "energy_meV_per_formula_unit": [0.0, 6.6, 20.6, 29.6, 32.5, 25.8, 17.7, 24.2, 29.7, 21.3, 4.2, -8.9, -14.7], "largest_force_left_eV_per_A": 0.08}}, "top": {"r²SCAN+rVV10": {"a_b_c_A": [5.301, 5.112, 5.141], "volume_per_cation_site_A3": 34.82, "by_element": {"Ta": {"coordination": 5.9, "bond_A": 2.02, "bader_charge_e": 3.02}, "Zr": {"coordination": 6.2, "bond_A": 2.134, "bader_charge_e": 2.69}, "Ba": {"coordination": 7.4, "bond_A": 2.524, "bader_charge_e": 1.54}, "O": {"coordination": 3.0, "bond_A": 2.119, "bader_charge_e": -1.33}}, "mean_anion_shifts_from_fluorite_A": {"tetragonal_along_a": 0.328, "polar_along_c": 0.138, "antipolar_along_c": 0.12}}, "gap_eV": {"r²SCAN+rVV10": 3.8, "HSE06": 4.89}}}, "with the layers changing roles": {"motion": "The spacer layers turn polar as the polar ones turn into spacers. Halfway is the Pbcn structure, or the tetragonal one where the antipolar shift vanishes.", "barrier_meV_per_formula_unit": {"r²SCAN+rVV10": 38.7, "HSE06": 31.0}, "polarisation_uC_per_cm2": {"r²SCAN+rVV10": 48.5, "r²SCAN": 45.8, "PBEsol": 49.2, "LDA": 51.9}, "steepest_slope_as_a_field_there_and_back_MV_per_cm": {"r²SCAN+rVV10": [10.5, 9.5], "r²SCAN": [8.6, 7.8], "PBEsol": [9.7, 8.8], "LDA": [11.6, 8.7]}, "reversed_state's_energy_meV_per_formula_unit": {"r²SCAN+rVV10": -6.6, "r²SCAN": -11.7, "PBEsol": -6.7, "LDA": -1.1}, "antipolar_shift_near_halfway_A": {"r²SCAN+rVV10": 0.06, "r²SCAN": 0.07, "PBEsol": 0.05, "LDA": 0.02}, "r²SCAN+rVV10": {"anions'_mean_travel_against_the_cations_A": 0.539, "effective_charge_of_an_anion_over_that_travel_e": -1.94, "images": {"charge_switched_uC_per_cm2": [0.0, 6.7, 13.7, 22.1, 30.6, 49.1, 69.7, 81.2, 89.2, 93.0, 94.4, 92.9, 97.1], "energy_meV_per_formula_unit": [0.0, 6.3, 21.5, 35.0, 38.8, 28.3, 19.1, 16.3, 1.5, -4.0, -4.4, -1.0, -6.6], "largest_force_left_eV_per_A": 0.07}}, "top": {"r²SCAN+rVV10": {"a_b_c_A": [5.307, 5.115, 5.137], "volume_per_cation_site_A3": 34.86, "by_element": {"Ta": {"coordination": 5.9, "bond_A": 2.021, "bader_charge_e": 3.03}, "Zr": {"coordination": 6.1, "bond_A": 2.131, "bader_charge_e": 2.69}, "Ba": {"coordination": 7.4, "bond_A": 2.53, "bader_charge_e": 1.54}, "O": {"coordination": 2.9, "bond_A": 2.118, "bader_charge_e": -1.33}}, "mean_anion_shifts_from_fluorite_A": {"tetragonal_along_a": 0.325, "polar_along_c": 0.123, "antipolar_along_c": 0.118}}, "gap_eV": {"r²SCAN+rVV10": 3.76, "HSE06": 4.85}}}, "across the cation planes": {"motion": "The threefold oxygens go on through a plane of cations, by the Pbcm structure. That moves charge the opposite way to the other two routes.", "barrier_meV_per_formula_unit": {"r²SCAN+rVV10": 81.9, "r²SCAN": 90.4, "PBEsol": 83.0, "LDA": 81.5, "HSE06": 102.0}, "polarisation_uC_per_cm2": {"r²SCAN+rVV10": 63.6, "r²SCAN": 66.5, "PBEsol": 64.1, "LDA": 62.7}, "steepest_slope_as_a_field_there_and_back_MV_per_cm": {"r²SCAN+rVV10": [12.2, 14.4], "r²SCAN": [12.2, 15.7], "PBEsol": [12.8, 14.6], "LDA": [14.1, 15.7]}, "reversed_state's_energy_meV_per_formula_unit": {"r²SCAN+rVV10": 1.7, "r²SCAN": 2.0, "PBEsol": 2.3, "LDA": 2.2}, "r²SCAN+rVV10": {"anions'_mean_travel_against_the_cations_A": 0.664, "effective_charge_of_an_anion_over_that_travel_e": -2.06, "images": {"charge_switched_uC_per_cm2": [0.0, 8.4, 19.5, 33.0, 47.4, 63.2, 83.1, 97.8, 108.5, 118.6, 127.2], "energy_meV_per_formula_unit": [0.0, 8.6, 35.5, 65.0, 78.9, 82.0, 72.1, 63.7, 44.0, 14.6, 1.7], "largest_force_left_eV_per_A": 0.04}}, "top": {"r²SCAN+rVV10": {"a_b_c_A": [5.332, 4.97, 5.148], "volume_per_cation_site_A3": 34.11, "by_element": {"Ta": {"coordination": 5.9, "bond_A": 2.011, "bader_charge_e": 3.0}, "Zr": {"coordination": 6.2, "bond_A": 2.135, "bader_charge_e": 2.67}, "Ba": {"coordination": 7.0, "bond_A": 2.575, "bader_charge_e": 1.54}, "O": {"coordination": 2.9, "bond_A": 2.107, "bader_charge_e": -1.32}}, "mean_anion_shifts_from_fluorite_A": {"tetragonal_along_a": 0.371, "polar_along_c": 0.642, "antipolar_along_c": 0.638}}, "gap_eV": {"r²SCAN+rVV10": 3.69, "HSE06": 4.75}}}}, "easiest_uniform_route": {"r²SCAN+rVV10": "by the tetragonal structure", "r²SCAN": "by the tetragonal structure", "PBEsol": "by the tetragonal structure", "LDA": "by the tetragonal structure", "HSE06": "by the tetragonal structure"}, "lowest_free_path_found": {"search": "PET-MAD relaxed 14 paths, towards 3 reversed states. The one that was kept, by its r²SCAN+rVV10 top, began as the route with the layers changing roles, taken as a moving front. It has 5 high summits in PET-MAD, of which r²SCAN+rVV10 refined 2.", "barrier_meV_per_formula_unit": {"r²SCAN+rVV10": 8.2, "r²SCAN": 0.5, "PBEsol": 9.4}, "r²SCAN+rVV10": {"barrier_eV_per_cell": 0.26, "barrier_over_the_lowest_uniform_one": 0.25, "rows_of_oxygen_at_the_top": {"under a fifth of the way": 7, "on their way": 6, "over four fifths of the way": 3}}, "top": {"r²SCAN+rVV10": {"a_b_c_A": [5.324, 5.122, 5.14], "volume_per_cation_site_A3": 35.04, "by_element": {"Ta": {"coordination": 5.9, "bond_A": 2.008, "bader_charge_e": 3.03}, "Zr": {"coordination": 6.1, "bond_A": 2.127, "bader_charge_e": 2.69}, "Ba": {"coordination": 7.8, "bond_A": 2.564, "bader_charge_e": 1.54}, "O": {"coordination": 2.9, "bond_A": 2.11, "bader_charge_e": -1.33}}, "mean_anion_shifts_from_fluorite_A": {"tetragonal_along_a": 0.342, "polar_along_c": 0.088, "antipolar_along_c": 0.099}}, "gap_eV": {"r²SCAN+rVV10": 3.98, "HSE06": 5.09}}}, "changes": {"from": "ZrO2, stress-free", "the barrier to uniform reversal by the tetragonal structure, in meV per formula unit": {"r²SCAN+rVV10": -9.8, "r²SCAN": -13.7, "PBEsol": -12.5, "LDA": -8.0, "HSE06": -16.3, "methods_agree_on_the_sign": "yes"}, "the barrier to uniform reversal with the layers changing roles, in meV per formula unit": "Not compared, as the two cases' bands pass by different structures halfway.", "the barrier to uniform reversal across the cation planes, in meV per formula unit": {"r²SCAN+rVV10": -47.2, "r²SCAN": -52.0, "PBEsol": -51.8, "LDA": -49.2, "HSE06": -61.8, "methods_agree_on_the_sign": "yes"}, "the barrier on the lowest free path found, in meV per formula unit": {"r²SCAN+rVV10": -34.0, "r²SCAN": -40.3, "PBEsol": -32.2, "methods_agree_on_the_sign": "yes among these, but there is no value in LDA", "note": "The two paths lead to different reversed states, by different routes, which the methods can rank differently. The two paths differ in kind, as only one has its rows in step at its top."}, "the polarisation that reverses by the tetragonal structure, in μC/cm²": {"r²SCAN+rVV10": -0.6, "r²SCAN": -3.5, "PBEsol": -1.1, "LDA": 0.2, "methods_agree_on_the_sign": "too close to tell"}, "the polarisation that reverses across the cation planes, in μC/cm²": {"r²SCAN+rVV10": -2.9, "r²SCAN": -1.3, "PBEsol": -2.1, "LDA": -3.4, "methods_agree_on_the_sign": "yes"}}, "r²SCAN+rVV10_structure_at_the_top_by_the_tetragonal_structure": {"cell_A": [[10.602, 0.0, 0.0], [0.0, 10.223, 0.0], [0.0, 0.0, 10.281]], "fractional_positions": {"Ta": "0.0124 0.0063 0.0138; 0.5148 0.5148 0.5155; 0.4835 0.7420 0.7618; 0.7389 0.5088 0.2511", "Zr": "0.0051 0.0004 0.5053; 0.9923 0.2442 0.2616; 0.9843 0.2449 0.7629; 0.0088 0.5038 0.0083; 0.0028 0.4945 0.5112; 0.9881 0.7414 0.2562; 0.9918 0.7412 0.7569; 0.2455 0.0064 0.2619; 0.2415 0.0013 0.7606; 0.2637 0.2441 0.0099; 0.2483 0.2405 0.5220; 0.2363 0.4952 0.7661; 0.2578 0.7454 0.0137; 0.2449 0.7508 0.5114; 0.5107 0.0107 0.0082; 0.5048 0.9994 0.5102; 0.4854 0.2437 0.7537; 0.4972 0.4990 0.0038; 0.4947 0.7552 0.2640; 0.7412 0.9948 0.2614; 0.7416 0.0107 0.7600; 0.7538 0.2519 0.0083; 0.7600 0.2392 0.5036; 0.7417 0.5007 0.7585; 0.7547 0.7522 0.0085; 0.7621 0.7439 0.5079", "Ba": "0.2510 0.5044 0.2699; 0.4989 0.2578 0.2721", "O": "0.1454 0.1346 0.1341; 0.1015 0.1240 0.3844; 0.1355 0.1251 0.6412; 0.0951 0.1254 0.8891; 0.0698 0.3814 0.1496; 0.1417 0.3702 0.4307; 0.0702 0.3945 0.6734; 0.1581 0.3881 0.9148; 0.1208 0.6538 0.1249; 0.0884 0.6411 0.4011; 0.1494 0.6266 0.6385; 0.1010 0.6308 0.8811; 0.0744 0.9035 0.1573; 0.1546 0.8855 0.4036; 0.0857 0.8807 0.6528; 0.1726 0.8974 0.9178; 0.3821 0.0948 0.1270; 0.3444 0.1191 0.3993; 0.3922 0.0997 0.6401; 0.3538 0.1156 0.8810; 0.3559 0.3673 0.1190; 0.4036 0.3808 0.4742; 0.3073 0.3260 0.6947; 0.4151 0.3629 0.8970; 0.4124 0.6361 0.1191; 0.3809 0.6412 0.4164; 0.4079 0.6005 0.6520; 0.3479 0.6240 0.8778; 0.3227 0.8476 0.1684; 0.4029 0.8805 0.3989; 0.3305 0.8421 0.6674; 0.4247 0.8569 0.9005; 0.6588 0.1214 0.1269; 0.6260 0.1059 0.4015; 0.6407 0.1352 0.6416; 0.6016 0.1421 0.8865; 0.6083 0.4242 0.1439; 0.6667 0.3935 0.4095; 0.5770 0.3986 0.6587; 0.6619 0.3958 0.9038; 0.6598 0.6556 0.1539; 0.6047 0.6124 0.3768; 0.6434 0.6326 0.6312; 0.5948 0.6451 0.8821; 0.5807 0.8951 0.1556; 0.6511 0.8616 0.3966; 0.5732 0.8777 0.6652; 0.6745 0.8999 0.9112; 0.9044 0.1089 0.1315; 0.8595 0.1099 0.3843; 0.8907 0.1144 0.6379; 0.8510 0.1196 0.8894; 0.8232 0.3501 0.1727; 0.9073 0.3527 0.4093; 0.8272 0.3577 0.6549; 0.9042 0.3664 0.9043; 0.8853 0.5964 0.1436; 0.8469 0.6099 0.3828; 0.8935 0.6166 0.6355; 0.8491 0.6268 0.8843; 0.8360 0.8520 0.1580; 0.9047 0.8588 0.4050; 0.8293 0.8603 0.6585; 0.9293 0.8706 0.9134"}}, "notes_on_the_results": {"doubts": ["In LDA no saddle was found near the free path's top, so it has no value there.", "The structure found as the free path's top lies no higher than an end of its path in HSE06 (-2.6 meV per formula unit), so it's no top there, and isn't given as a barrier."]}, "run_times": ["tighter r²SCAN+rVV10 relaxations of the phases in our DFT code, 12 runs (96 atoms): 58 to 90 s each on 8 vCPUs (AMD EPYC 9755, Intel Xeon 6975P-C).", "one route's r²SCAN+rVV10 relaxations and elastic bands in our DFT code, with starts and steps from PET-MAD, 4 runs (96 atoms): 622 to 2,072 s each on 8 vCPUs (AMD EPYC 9755).", "a search for paths with PET-MAD, and its r²SCAN+rVV10 saddles in our DFT code, 2 runs (96 atoms): 1,471 to 2,384 s each on 16 vCPUs (AMD EPYC 9755).", "r²SCAN+rVV10 single points in our DFT code, with a search for lower electronic states and Bader charges (96 atoms): 1,736 s on 8 vCPUs (AMD EPYC 9755).", "the phases, bands and saddle relaxed again in r²SCAN, in our DFT code, with steps from PET-MAD (96 atoms): 2,816 s on 8 vCPUs (AMD EPYC 9755).", "tighter r²SCAN relaxations of the phases in our DFT code (96 atoms): 286 s on 8 vCPUs (AMD EPYC 9755).", "r²SCAN single points in our DFT code, with a search for lower electronic states (96 atoms): 974 s on 8 vCPUs (AMD EPYC 9755).", "the phases, bands and saddle relaxed again in PBEsol, in our DFT code, with steps from PET-MAD (96 atoms): 1,335 s on 8 vCPUs (AMD EPYC 9755).", "tighter PBEsol relaxations of the phases in our DFT code (96 atoms): 265 s on 8 vCPUs (AMD EPYC 9755).", "PBEsol single points in our DFT code, with a search for lower electronic states (96 atoms): 243 s on 8 vCPUs (AMD EPYC 9755).", "the phases, bands and saddle relaxed again in LDA, in our DFT code, with steps from PET-MAD (96 atoms): 2,402 s on 8 vCPUs (AMD EPYC 9755).", "tighter LDA relaxations of the phases in our DFT code (96 atoms): 177 s on 8 vCPUs (AMD EPYC 9755).", "LDA single points in our DFT code, with a search for lower electronic states (96 atoms): 163 s on 8 vCPUs (AMD EPYC 9755).", "HSE06 single points in our DFT code, with a search for lower electronic states (96 atoms): 69 s on one H100.", "r²SCAN+rVV10 single points in our DFT code, with a search for lower electronic states and Berry phases (96 atoms): 2,403 s on 8 vCPUs (AMD EPYC 9755).", "r²SCAN single points in our DFT code, with a search for lower electronic states and Berry phases (96 atoms): 2,091 s on 8 vCPUs (AMD EPYC 9755).", "PBEsol single points in our DFT code, with a search for lower electronic states and Berry phases (96 atoms): 592 s on 8 vCPUs (AMD EPYC 9755).", "LDA single points in our DFT code, with a search for lower electronic states and Berry phases (96 atoms): 460 s on 8 vCPUs (AMD EPYC 9755).", "r²SCAN+rVV10 single points in our DFT code, with a search for lower electronic states, 2 runs (96 atoms): 163 to 205 s each on 8 vCPUs (AMD EPYC 9755)."]}